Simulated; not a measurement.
{"fragment": "AlHCl2", "formula": "AlHCl2", "face": "Rh(111)", "about": "Part of a network of reactions for the thermal atomic layer deposition of Rh on itself. The slab was cut from the crystal at rev-vdW-DF2's lattice (a = 3.811 Å), and is 6.6 Å thick, with its lowest 50% of atoms held. In rev-vdW-DF2's tests of this slab with Cl, CO and an adatom, a finer k-mesh than the energies' moved an energy of adsorption by up to 0.01 eV (0.6%), a wider cell (where the site was the same) by 0.04 eV (2.1%), and more held layers by 0.06 eV (3.0%), where the percentages are of those energies' mean size. The clean slab has no moment in rev-vdW-DF2, but r²SCAN+rVV10 has a magnetic state that is 3 meV an atom lower, which isn't used.", "method": "Plane-wave PAW DFT. rev-vdW-DF2 made the structures and vibrations, from starts that learned potentials proposed, and r²SCAN+rVV10, optB88-vdW and RPBE are single points on those structures. optB88-vdW is close kin to rev-vdW-DF2, so their agreement shows little, and RPBE has no dispersion, so it binds large fragments too weakly. A star marks what is adsorbed. Each fragment is alone in its cell on a clean face, where a film that grows is crowded and rough. Energies are electronic, with no zero-point energy unless they say so. The slab is Rh64, with its lowest 32 atoms held, in a cell of 1.01 nm² by 22.5 Å, with a dipole correction. Its k-mesh is 2×2 shifted for structures and 3×3 shifted for energies, which are extrapolated from a Gaussian smearing of 0.2 eV. Each energy had a search for lower electronic states. rev-vdW-DF2's also tested for a magnet, and the other methods have spin only where it found one. Free molecules and solids were relaxed in rev-vdW-DF2 too, in cells and meshes of their own, and each method has one cutoff for them and the slab. Atoms count as bonded within 1.22 times the sum of their covalent radii plus 0.1 Å, and hollows of different stacking aren't told apart. Wavenumbers are with the slab held still, so by the reduced mass the stretch of a bond to one of its atoms is too low, by up to about half where that atom is much the lighter.", "search": "The learned potential PET-MAD relaxed 112 starts, which were made by docking it at random sites. It then tried 64 changes to the lowest. Another learned potential relaxed 144 more starts. DFT relaxed 2 of the proposed structures.", "known_errors": ["Against 9 binding energies of H, O and small molecules on Ru, Rh and Ir, derived from measurements, the mean absolute error was 0.33 eV (29% of the mean size) in rev-vdW-DF2, 0.49 (43%) in r²SCAN+rVV10, 0.33 (29%) in optB88-vdW and 0.29 (25%) in RPBE. In rev-vdW-DF2, all of them were too strong. RPBE's error is mostly that of NH₃ and two alkanes, which it binds too weakly or not at all. In rev-vdW-DF2, 7 differences between them of over 0.2 eV (0.61 on average) were 25% off, and 100% had the right sign. So rev-vdW-DF2 missed our pass mark (0.2 eV and 25%, with differences under 50% off and 85% right in sign). Trends between faces are barely tested. No measured case had a halogen, a precursor or a large ligand, or was on Mo or a compound.", "In all 26 whole reactions that were checked against tabulated enthalpies (of metal halides, carbonyls and RuO₄), all four methods put the way from the gaseous precursor to the film too far uphill, by a mean 1.6 to 1.9 eV a molecule (47% to 57% of the mean size). Their spread doesn't show this error, and how it's shared among the steps is unknown.", "A random 75 early fragments were searched again, about three times as hard and from another seed. In rev-vdW-DF2 that found a state over 0.1 eV lower (3% of a mean formation energy) in 6 of them, by at most 0.8 eV. The larger ones among them had had about 50 to 65 starts on PET-MAD, where later ones have 112."], "first_starts_that_became_something_else_on_PET-MAD": {"AlCl2* + H*": 89, "AlHCl* + Cl*": 1, "AlH* + 2 Cl*": 1}, "adsorption_energy_eV": {"reaction": "AlHCl2(g) → AlHCl2*", "rev-vdW-DF2": -2.86, "r²SCAN+rVV10": -3.32, "optB88-vdW": -2.8, "RPBE": -1.94, "range": "1.38 eV, 51% of their mean size (0.52 eV without RPBE)", "signs": "agree"}, "formation_energy_eV": {"reaction": "Al(solid) + 2 HCl(g) → AlHCl2* + 0.5 H2(g)", "rev-vdW-DF2": -4.53, "r²SCAN+rVV10": -5.0, "optB88-vdW": -4.71, "RPBE": -3.56, "range": "1.44 eV, 32% of their mean size (0.47 eV without RPBE)", "signs": "agree"}, "desorption": {"about": "Whole, by detailed balance with an ideal gas, assuming that every collision sticks with no barrier, on 15 sites a nm². It may react sooner. The adsorbate's atoms vibrate harmonically on a rigid slab, with imaginary modes and those under 50 cm⁻¹ raised to that, which understates the entropy of what is loosely bound.", "°C": [200, 300, 400], "rev-vdW-DF2_zero_point_change_on_adsorbing_eV": 0.01, "free_energy_of_adsorption_at_10_Pa_eV": {"rev-vdW-DF2": [-1.61, -1.36, -1.11], "r²SCAN+rVV10": [-2.07, -1.82, -1.57], "optB88-vdW": [-1.55, -1.3, -1.05], "RPBE": [-0.68, -0.44, -0.19]}, "log10_rate_constant_per_s": {"rev-vdW-DF2": [-13.2, -8.1, -4.5], "r²SCAN+rVV10": [-18.1, -12.1, -7.9], "optB88-vdW": [-12.6, -7.6, -4.1], "RPBE": [-3.4, 0.0, 2.4], "range": [14.7, 12.1, 10.3], "range_without_RPBE": [5.5, 4.5, 3.8]}}, "in_rev-vdW-DF2": {"bonded": "Al to 3 Rh; Cl to 1 Rh; H to 1 Rh", "bonds_to_the_slab_Å": {"Al1–Rh(s)": [2.44, 2.46, 2.93], "Cl2–Rh(s)": [2.46], "H4–Rh(s)": [1.62]}, "own_bonds_Å": {"Al1–Cl2": 2.25, "Al1–Cl3": 2.11, "Al1–H4": 2.02}, "bader_charge_e": 0.52, "bader_charges_e": {"Al1": 2.18, "Cl2": -0.65, "Cl3": -0.79, "H4": -0.22}, "work_function_eV": {"clean": 5.43, "with_it": 5.79}, "d_band_centre_of_the_bonded_atoms_when_clean_eV": -1.77, "largest_move_of_a_slab_atom_Å": 0.11, "wavenumbers_cm-1": "39 49 68 88 174 180 216 321 354 516 545 1830", "poses_and_their_eV_above_it_on_the_structures_mesh": [["Al to 3 Rh; Cl to 1 Rh; H to 1 Rh", 0.0], ["Al to 3 Rh; Cl to 1 Rh; H to 3 Rh", 0.32]], "structure_Å": "Al1 0.00 0.00 2.07; Cl2 -1.90 1.11 2.56; Cl3 0.90 -0.76 3.82; H4 1.18 1.58 1.63; Rh(s) -0.49 -1.26 0.01; Rh(s) -1.86 1.11 0.09; Rh(s) 0.90 1.14 0.10"}, "run_times": ["a search for a fragment's poses with the learned potential PET-MAD (68 atoms): 438 s on 16 vCPUs (Intel Xeon).", "relaxations with a learned potential, and not DFT (68 atoms): 24 s on one shared H100.", "rev-vdW-DF2 relaxation of a slab, 3 runs (64 to 68 atoms): 27 to 298 s each on 16 vCPUs (AMD EPYC, Intel Xeon).", "rev-vdW-DF2 single point on a slab, with a search for lower electronic states, 3 runs (64 to 68 atoms): 21 to 339 s each on 16 vCPUs (AMD EPYC, Intel Xeon).", "r²SCAN+rVV10 single point on a slab, with a search for lower electronic states, 2 runs (64 to 68 atoms): 103 to 135 s each on 16 vCPUs (AMD EPYC).", "optB88-vdW single point on a slab, with a search for lower electronic states, 2 runs (64 to 68 atoms): 43 to 80 s each on 16 vCPUs (AMD EPYC, Intel Xeon).", "RPBE single point on a slab, with a search for lower electronic states, 2 runs (64 to 68 atoms): 26 to 36 s each on 16 vCPUs (AMD EPYC).", "rev-vdW-DF2 force constants of an adsorbate by finite differences in the DFT code (68 atoms): 499 s on 16 vCPUs (Intel Xeon)."]}